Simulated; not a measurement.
{"formula": "Bi", "space_group": "R-3m", "property": "the elastic constants, and the bulk, shear and Young's moduli, in HSE06+D3", "method": {"name": "small strains in HSE06, starting from the crystal as relaxed in HSE06", "program": "dft", "run_in": "HSE06+D3", "by_quantity": ["bulk modulus: HSE06+D3, on the crystal relaxed again in that, Hill's mean; relaxed again to a volume 8% smaller than its ground state's", "elastic constant C₁₁, elastic constant C₁₂, elastic constant C₁₃, elastic constant C₃₃, elastic constant C₄₄, elastic constant C₆₆, isotropic Poisson's ratio, isotropic shear modulus, isotropic Young's modulus: HSE06+D3, on the crystal relaxed again in that; relaxed again to a volume 8% smaller than its ground state's"], "in_general": "The crystal is relaxed in HSE06, with D3 dispersion if its ground state is in HSE06+D3 or has layers, chains or molecules, and strained slightly along each independent direction, in its magnetic order. Each cell's atoms are relaxed on a coarse k-mesh, and r²SCAN's change of stress on a fine one corrects for that, except in magnetic, correlated or nearly gapless insulators. The moduli are Hill's means at 0 K. The DFT code relaxes the crystal and each strained cell's atoms, and gives the stresses. Our own scripts combine them and fit the constants."}, "caution": "Some of these results are doubtful; see the notes after them.", "structure": {"cell": {"a": 4.515, "c": 12.221}, "sites": [["Bi", "6c", 0, 0, 0.2321]], "relaxed_in": "HSE06", "starting_structure": "a measured one from the Crystallography Open Database"}, "values": {"bulk_modulus_in_HSE06+D3_in_GPa": "46 (relaxed again to a volume 8% smaller than its ground state's)", "shear_modulus_in_HSE06+D3_in_GPa": "26 (relaxed again to a volume 8% smaller than its ground state's)", "Young's_modulus_in_HSE06+D3_in_GPa": "65 (relaxed again to a volume 8% smaller than its ground state's)"}, "notes_on_the_results": {"notes": ["The DFT code relaxed the crystal again in HSE06+D3, to a volume 8.1% smaller than in HSE06, and strained it in HSE06+D3. Its stresses are corrected for a coarse k-mesh by runs of r²SCAN+rVV10. r²SCAN has next to no gap there, so that correction is rough.", "Elastic constants in GPa (atoms relaxed under strains of about 2%, x along a and y in the plane of a and b): C₁₁ = 98.2, C₁₂ = 27.1, C₁₃ = 31.7, C₃₃ = 53.7, C₄₄ = 30.6, C₁₄ = −18.2.", "A polycrystal, by Hill's mean: bulk modulus 46.2 GPa, shear modulus 25.6 GPa, Young's modulus 64.9 GPa, Poisson's ratio 0.27. The crystal is so anisotropic that the mean is only a rough guide, since Reuss's and Voigt's bounds put the shear modulus between 21.2 and 30.0 GPa.", "With 1,000 k-points on the coarse mesh in place of 729, the bulk and shear moduli are 46.2 and 25.5 GPa, and single strains' stiffnesses move by up to 1%.", "Held at the hybrid's lattice and not its own, and with its atoms relaxed, r²SCAN+rVV10 gives a bulk modulus of 52.9 GPa and a shear modulus of 24.9 GPa.", "In HSE06+D3 the crystal relaxed again to a volume 8% smaller than its ground state's. So a difference from a value for the ground state's structure may be partly the structure's."], "on_the_method": {"caveats": ["The DFT code relaxed the crystal again in HSE06+D3, to a volume 8.1% smaller than in HSE06, and strained it in HSE06+D3. Its stresses are corrected for a coarse k-mesh by runs of r²SCAN+rVV10.", "r²SCAN has next to no gap there, so that correction is rough.", "With 1,000 k-points on the coarse mesh in place of 729, the bulk and shear moduli are 46.2 and 25.5 GPa, and single strains' stiffnesses move by up to 1%.", "In HSE06+D3 the crystal relaxed again to a volume 8% smaller than its ground state's. So a difference from a value for the ground state's structure may be partly the structure's."]}}, "run_times": {"this_calculation": ["r²SCAN+rVV10 single point, 3 runs (2 atoms): from 2 s (5×5×5 k-mesh) to 8 s (15×15×15 k-mesh) on 4 vCPUs (AMD EPYC), summing to 14 s.", "r²SCAN+rVV10 relaxation, 2 runs (2 atoms): 12 s (8×8×8 k-mesh, 5 steps) and 18 s (320 k-points, 9 steps) on 4 vCPUs (AMD EPYC).", "r²SCAN+rVV10 relaxation (2 atoms, 15×15×15 k-mesh, 8 steps): 71 s on 16 vCPUs (AMD EPYC).", "HSE06+D3 relaxation (2 atoms, 9×9×9 k-mesh, 7 steps): 9.8 min on 16 vCPUs (Intel Xeon).", "r²SCAN+rVV10 relaxation in a fixed cell for the elastic constants, 5 runs (2 atoms, 18×18×18 k-mesh): from 60 s (4 steps) to 2.3 min (8 steps) on 16 vCPUs, summing to 7.2 min.", "HSE06+D3 relaxation in a fixed cell for the elastic constants, 4 runs (2 atoms, 9×9×9 k-mesh): from 3.4 min (3 steps) to 5.9 min (4 steps) on 16 vCPUs (Intel Xeon), summing to 19 min.", "r²SCAN+rVV10 single point for the elastic constants, 8 runs (2 atoms): from 5 s (9×9×9 k-mesh) to 6 s (10×10×10 k-mesh) on 4 vCPUs (AMD EPYC), summing to 44 s.", "r²SCAN+rVV10 single point for the elastic constants, 4 runs (2 atoms, 18×18×18 k-mesh): 8 to 16 s each on 16 vCPUs (AMD EPYC), summing to 48 s.", "HSE06+D3 single point for the elastic constants, 4 runs (2 atoms, 10×10×10 k-mesh): 62 s to 1.9 min each on 16 vCPUs, summing to 5.7 min.", "Together these used 12 vCPU-hours."]}}